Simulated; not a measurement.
{"formula": "Pd8AuBi2", "space_group": "C2/m", "property": "orbital make-up of the electronic states", "method": {"name": "r²SCAN, with Löwdin's projections of the states", "program": "our DFT code", "known_error": "In our tests on 61 crystals, our DFT code and VASP agreed within 0.05 eV on a centre and 1 point on a share nine times in ten, but another choice of orbitals often changes a share by 10 to 60% of itself, and typically moves a centre by 0.1 eV, or by 0.3 for an early metal's d and 0.7 for a metal's p."}, "notes": ["Our DFT code projects the states on free atoms' orbitals, made orthogonal by Löwdin's method, and our own script averages over energy, so counts and shares are approximate.", "A shell's centre is the mean energy of the middle 80% of its filled states, over all its element's atoms, and its marks are the means around their 10% and 90% points. Its count includes its share of the bonds, so a formally empty shell has one too.", "Energies are from the Fermi level, and states are counted down to −12 eV, or −17 for Bi 6s and Bi 6p. A shell may have gaps between its marks, so its centre is a mean and needn't be a level. Weight in a distant band can pull a mark far out, and the centre too.", "Densities of states are of both spins, and are converged to about 5%, except beside narrow peaks and in dips. Those at the Fermi level are averaged over about 0.1 eV, so beside a steep edge they take in its tail.", "The rest of the states lies in shells that aren't named, such as most elements' outer s, or in no orbital, as between the atoms. Most metals' empty p shells aren't projected on, so their neighbours' counts and shares take in part of that weight.", "These states are calculated without spin–orbit coupling, which would split Au 5d and Bi 6p."], "values": {"filled_shells": {"Pd 4d": {"electrons_per_atom": 9.4, "centre_eV": -2.45, "lower_mark_eV": -4.5, "upper_mark_eV": -0.8}, "Au 5d": {"electrons_per_atom": 9.7, "centre_eV": -3.98, "lower_mark_eV": -5.1, "upper_mark_eV": -1.4}, "Bi 6s": {"electrons_per_atom": 1.7, "centre_eV": -11.2, "lower_mark_eV": -12.6, "upper_mark_eV": -3.1}, "Bi 6p": {"electrons_per_atom": 3.0, "centre_eV": -4.14, "lower_mark_eV": -5.9, "upper_mark_eV": -1.0}}, "states_at_the_fermi_level_per_eV_per_atom": 0.42, "mean_states_per_eV_per_atom_in_ranges_from_the_fermi_level": {"−1.5 to 0 eV": 1.42, "−0.3 to 0 eV": 0.5, "0 to 0.3 eV": 0.38, "0 to 1.5 eV": 0.34}, "shares_at_the_fermi_level_percent": {"Pd 4d": 59, "Bi 6p": 18, "Au 5d": 4, "Bi 6s": 4, "the rest": 16}, "states_at_the_fermi_level_per_eV_per_atom_of_its_element": {"Pd 4d": 0.34, "Au 5d": 0.16, "Bi 6s": 0.082, "Bi 6p": 0.42}}, "structure": {"cell": {"a": 14.808, "b": 4.12, "c": 6.548, "beta": 109.79}, "sites": [["Pd", "4i", 0.0851, 0, 0.4524], ["Pd", "4i", 0.172, 0, 0.9148], ["Pd", "4i", 0.3584, 0, 0.8057], ["Pd", "4i", 0.4637, 0, 0.2656], ["Au", "2a", 0, 0, 0], ["Bi", "4i", 0.2909, 0, 0.335]], "relaxed_in": "r²SCAN", "starting_structure": "a calculated one from the Alexandria database"}, "ground_state": {"method": "r²SCAN", "program": "our DFT code", "energy_above_hull_meV_per_atom": 34, "magnetic_order": "none"}, "notes_on_the_results": {"notes": ["Within 1.5 eV of the Fermi level the density of states, per eV and atom and averaged over about 0.1 eV, is highest (1.95) at −0.90 eV. Within 1.5 eV of the Fermi level it is lowest (0.25) at +1.30 eV."]}, "run_times": {"this_property": ["Our DFT code, r²SCAN single point with density of states (11 atoms, 486 k-points, 3,179-point k-mesh for the density of states): 90 s on 16 vCPUs (AMD EPYC)."]}}